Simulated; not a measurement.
{"formula": "La4NiSn2", "space_group": "P2_1/m", "property": "Bader charges", "method": {"name": "r²SCAN, with Bader's analysis of the density", "program": "our DFT code", "known_error": "In our tests on over 100 crystals, our DFT code's and VASP's mean charges of an element differed by 0.01 e in the median, and by about 0.3 e at most, in perchlorates, where our DFT code's match a calculation with all the electrons."}, "notes": ["Sites are numbered by element in the order of the structure's list, and are given only where an element's atoms differ by 0.05 e or more.", "A Bader charge is not an oxidation state: in a salt it's usually smaller, and in an alloy it also counts how the atoms share the space.", "Our own script averages the atoms' charges, and gives any maximum of the density on a bond between two like atoms of a non-metal or metalloid to those atoms.", "Electrons between the atoms, as in an electride, count as an atom's unless the density has a maximum there.", "The values leave out spin–orbit coupling."], "values": {"mean_charges_e": {"La": 1.17, "Ni": -1.22, "Sn": -1.72}, "charges_of_unlike_sites_e": {"La1": 1.24, "La2": 1.28, "La3": 1.07, "Sn1": -1.5, "Sn2": -1.94}, "mean_basin_volumes_Å3": {"La": 27.8, "Ni": 22.7, "Sn": 43.0}}, "structure": {"cell": {"a": 6.649, "b": 7.085, "c": 9.697, "beta": 105.86}, "sites": [["La", "2e", 0.1965, 0.25, 0.1003], ["La", "2e", 0.7108, 0.25, 0.5988], ["La", "4f", 0.2744, 0.0029, 0.7534], ["Ni", "2e", 0.4692, 0.25, 0.3453], ["Sn", "2e", 0.1471, 0.25, 0.4432], ["Sn", "2e", 0.6859, 0.25, 0.9426]], "relaxed_in": "r²SCAN", "starting_structure": "a calculated one from the Alexandria database"}, "ground_state": {"method": "r²SCAN", "program": "our DFT code", "energy_above_hull_meV_per_atom": 71, "magnetic_order": "none"}, "run_times": {"this_property": ["Our DFT code, r²SCAN single point with Bader charges (14 atoms, 192 k-points): 44 s on 16 vCPUs (Intel Xeon)."]}}